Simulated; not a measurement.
{"formula": "AuPO4", "space_group": "C2/c", "property": "phonon spectrum", "method": {"name": "harmonic phonons by finite displacements in r²SCAN", "program": "The DFT code for the forces and phonopy 4.13 for the interpolation, with our own scripts for the force constants and sums", "known_error": "In our tests of r²SCAN on insulators without moments, the highest optical frequency at Γ, without any longitudinal shift, was typically 1.3% from the measured one (91 crystals) and the entropy at 298 K 1.2% (62), with nine in ten within about 6 and 4%, but one soft polar mode was 30% too low."}, "notes": ["The force constants are from frozen waves at 10 distinct wavevectors, on a superlattice that is at least 11 Å across.", "The LO–TO splitting is from Born charges and ε∞ found by perturbation theory with r²SCAN.", "The optical frequencies at Γ are without the shift of the longitudinal modes.", "The sums over the modes are given whether or not the crystal survives to each temperature, and leave out anharmonicity and thermal expansion.", "An instability between the calculated wavevectors could be missed, as could a weak one to a uniform strain.", "The Debye temperature is that of a Debye spectrum with the same mean frequency, and can lie far from the usual one, which rests on the sound waves.", "Wavevectors q are in the reciprocal axes of the conventional cell.", "The values leave out spin–orbit coupling.", "The remaining notes are on the crystal's structure and ground state.", "In our tests on compounds of Rh, Ir, Pd, Pt or Au with oxygen or a halogen, the gap in r²SCAN was typically 30 to 50% narrower than HSE06's, which may itself be too wide."], "caution": "Some of these results are doubtful; see the notes after them.", "values": {"has_imaginary_modes": false, "highest_frequency_cm-1": 1122, "optical_frequencies_at_gamma_cm-1": [98, 113, 126, 143, 160, 199, 216, 241, 256, 297, 315, 337, 350, 351, 388, 396, 423, 485, 528, 593, 606, 616, 627, 645, 671, 945, 956, 962, 965, 998, 1006, 1053, 1094], "highest_longitudinal_frequency_at_gamma_cm-1": 1115, "frequencies_at_zone_boundary_cm-1": {"q = (1/2, 1/2, 0)": [27, 64, 67, 87, 99, 144, 162, 181, 193, 200, 243, 243, 312, 314, 330, 342, 360, 364, 406, 424, 495, 502, 592, 598, 638, 645, 659, 662, 952, 952, 972, 973, 1007, 1032, 1065, 1103], "q = (1/2, 1/2, 1/2)": [36, 68, 78, 85, 109, 130, 162, 164, 193, 218, 245, 260, 284, 307, 331, 349, 351, 375, 394, 439, 480, 521, 593, 603, 634, 635, 648, 678, 944, 958, 966, 971, 1004, 1022, 1070, 1109], "q = (0, 0, 1/2)": [36, 36, 75, 75, 91, 91, 182, 182, 191, 191, 246, 246, 322, 322, 336, 336, 368, 368, 413, 413, 505, 505, 601, 601, 634, 634, 653, 653, 955, 955, 966, 966, 1036, 1036, 1094, 1094], "q = (1, 0, 0)": [42, 85, 89, 107, 123, 129, 159, 174, 190, 215, 238, 271, 274, 314, 315, 338, 361, 373, 388, 452, 472, 508, 582, 610, 646, 647, 648, 679, 943, 961, 970, 973, 1011, 1024, 1057, 1118], "q = (1, 0, 1/2)": [54, 54, 88, 88, 143, 143, 160, 160, 206, 206, 241, 241, 305, 305, 329, 329, 364, 364, 418, 418, 488, 488, 600, 600, 645, 645, 666, 666, 949, 949, 979, 979, 1009, 1009, 1090, 1090]}, "dispersion_cm-1": {"(ζ, 0, 0)": {"ζ = 0": [0, 0, 0, 100, 113, 126, 143, 160, 199, 216, 241, 256, 297, 315, 337, 350, 354, 396, 396, 423, 485, 528, 593, 606, 620, 627, 645, 692, 945, 956, 965, 965, 1006, 1053, 1094, 1112], "ζ = 1/2": [50, 57, 74, 84, 117, 127, 154, 185, 201, 216, 221, 233, 305, 313, 331, 346, 360, 370, 409, 431, 494, 496, 602, 612, 613, 638, 663, 679, 948, 951, 968, 970, 1014, 1032, 1076, 1115], "ζ = 1": [42, 85, 89, 107, 123, 129, 159, 174, 190, 215, 238, 271, 274, 314, 315, 338, 361, 373, 388, 452, 472, 508, 582, 610, 646, 647, 648, 679, 943, 961, 970, 973, 1011, 1024, 1057, 1118]}, "(0, ζ, 0)": {"ζ = 0": [0, 0, 0, 98, 114, 126, 144, 160, 199, 216, 241, 271, 297, 315, 337, 350, 351, 388, 396, 426, 485, 535, 593, 606, 616, 627, 645, 671, 956, 960, 962, 998, 1006, 1053, 1060, 1094], "ζ = 1/2": [49, 58, 65, 99, 107, 115, 139, 196, 203, 216, 230, 241, 306, 325, 326, 340, 361, 366, 405, 424, 485, 511, 596, 619, 621, 638, 652, 671, 948, 961, 969, 988, 1000, 1040, 1058, 1103], "ζ = 1": [42, 85, 89, 107, 123, 129, 159, 174, 190, 215, 238, 271, 274, 314, 315, 338, 361, 373, 388, 452, 472, 508, 582, 610, 646, 647, 648, 679, 943, 961, 970, 973, 1011, 1024, 1057, 1118]}, "(0, 0, ζ)": {"ζ = 0": [0, 0, 0, 98, 113, 126, 143, 160, 199, 220, 241, 256, 297, 315, 337, 350, 356, 396, 396, 423, 485, 528, 593, 606, 625, 627, 645, 673, 945, 956, 965, 991, 1006, 1053, 1093, 1094], "ζ = 1/4*": [22, 24, 45, 86, 94, 124, 152, 173, 198, 209, 242, 252, 307, 319, 335, 350, 355, 382, 405, 420, 491, 520, 595, 606, 628, 636, 641, 667, 948, 957, 965, 978, 1020, 1048, 1093, 1094], "ζ = 1/2": [36, 36, 75, 75, 91, 91, 182, 182, 191, 191, 246, 246, 322, 322, 336, 336, 368, 368, 413, 413, 505, 505, 601, 601, 634, 634, 653, 653, 955, 955, 966, 966, 1036, 1036, 1094, 1094]}}, "density_of_states": {"bin_width_cm-1": 100, "percent_of_modes": [11, 12, 11, 16, 8, 5, 14, 0, 0, 11, 9, 2]}, "mean_frequency_cm-1": 484, "mean_frequency_by_element_cm-1": {"Au": 154, "P": 623, "O": 532}, "debye_temperature_of_the_mean_frequency_K": 929, "widest_gap_cm-1": 251, "branch_groups": [{"branches": 20, "range_cm-1": [0, 452], "kinetic_energy_percent": {"O": 59, "Au": 29, "P": 13}}, {"branches": 2, "range_cm-1": [472, 535], "kinetic_energy_percent": {"O": 88}}, {"branches": 6, "range_cm-1": [582, 692], "kinetic_energy_percent": {"O": 79, "P": 17}}, {"branches": 8, "range_cm-1": [943, 1122], "kinetic_energy_percent": {"O": 72, "P": 28}}], "zero_point_energy_meV_per_atom": 90.0, "vibrational_free_energy_meV_per_atom": {"50 K": 90, "100 K": 88, "200 K": 79, "298 K": 64, "600 K": -14, "1000 K": -168}, "vibrational_entropy_J_per_K_mol_atoms": {"50 K": 2.0, "100 K": 5.3, "200 K": 11.9, "298 K": 17.6, "600 K": 31.0, "1000 K": 42.6}, "isochoric_heat_capacity_J_per_K_mol_atoms": {"50 K": 3.2, "100 K": 6.8, "200 K": 12.5, "298 K": 16.2, "600 K": 21.6, "1000 K": 23.6}, "isochoric_specific_heat_at_298_K_J_per_g_K": 0.333, "mean_on_site_force_constant_N_per_m": {"Au": 498, "P": 924, "O": 357}, "rms_displacement_along_one_axis_at_298_K_Å": null, "rms_displacement_along_one_axis_at_0_K_Å": null, "rms_displacement_by_axis_at_298_K_Å": null}, "structure": {"cell": {"a": 7.73, "b": 5.743, "c": 7.73, "beta": 97.72}, "sites": [["Au", "4c", 0.25, 0.25, 0], ["P", "4e", 0, 0.0757, 0.25], ["O", "8f", 0.0205, 0.2267, 0.0882], ["O", "8f", 0.1693, 0.069, 0.7858]], "relaxed_in": "r²SCAN", "starting_structure": "a calculated one from the Materials Project"}, "ground_state": {"method": "r²SCAN", "program": "dft", "energy_above_hull_meV_per_atom": 0, "magnetic_order": "none"}, "notes_on_the_results": {"notes": ["No mode is imaginary at the wavevectors that were calculated. Between them the interpolation dips to 3i cm⁻¹ in a few modes, which is probably its own error.", "The zone's boundary is listed only where a wave doubles the cell. The softest mode there has 47% of its kinetic energy on Au, 37% on O and 16% on P. O moves furthest.", "The displacements are unsettled and may be far off, and the sums at 50 to 200 K are less sure than the rest, since they rest on the longest waves, which the interpolation makes too soft.", "The dispersion's lines are in the reciprocal axes of the conventional cell, and run from Γ up to the wave that doubles the primitive cell. A point with * is interpolated, which is least sure for the lowest branches, and can make a real mode imaginary. At ζ = 0 the longitudinal modes have their shift for that direction. Here the interpolation may well make the lowest modes too soft."]}, "run_times": {"this_property": ["r²SCAN single point, 23 runs (12 atoms, 128 k-points): 16 to 27 s each on 4 vCPUs (AMD EPYC), summing to 9.3 min.", "r²SCAN single point, 68 runs (24 atoms, 64 k-points): 12 to 23 s each on 16 vCPUs (AMD EPYC), summing to 18 min.", "r²SCAN single point, 37 runs (48 atoms, 32 k-points): 23 to 40 s each on 16 vCPUs, summing to 18 min.", "r²SCAN DFPT permittivity and Born charges with their ground state (12 atoms, 96 k-points, further k-points of its own for the field's response): 9 s on 16 vCPUs (AMD EPYC).", "phonopy, phonon spectrum and thermal properties from given force constants (12 atoms): 5 s on 4 vCPUs (AMD EPYC).", "phonopy, phonon density of states from given force constants (12 atoms): 3 s on 4 vCPUs (AMD EPYC).", "phonopy, phonon dispersion from given force constants (12 atoms): 2 s on 4 vCPUs (AMD EPYC).", "Together these used 10 vCPU-hours."]}}